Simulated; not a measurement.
{"formula": "LiTaSe3", "space_group": "C2", "property": "refractive index and optical absorption", "method": {"name": "r²SCAN by independent particles, moved to HSE06's gap, without excitons, local fields, phonons or spin–orbit coupling", "program": "dft", "known_error": "In our tests on 54 crystals with direct gaps over 1.2 eV, it missed the refractive index measured below the gap by 3% on average, while Abbe numbers were about a quarter too high, and absorption near the edge was often only half the measured."}, "notes": ["The onsets share the error of HSE06's gap. In our tests on 150 semiconductors to which it gave 1 to 4 eV, HSE06 missed the measured gap by 0.3 eV on average, and was up to about 1 eV too narrow in ionic ones.", "Coordinates of k are in the reciprocal axes of the conventional cell."], "caution": "Some of these results are doubtful; see the notes after them.", "values": {"refractive_index_at_long_wavelengths": 3.19, "electronic_permittivity": 10.2, "refractive_index_at_589_nm": 2.88, "refractive_index_at_589_nm_by_polarisation": {"along b": 2.48, "at 8° from c": 2.96, "nearly perpendicular to the bc plane": 3.61}, "birefringence_at_long_wavelengths": 0.971, "birefringence_at_589_nm": 1.139, "abbe_number": null, "onset_of_direct_absorption_at_1_per_μm_eV": 1.27, "onset_above_band_gap_eV": 0.19, "onset_of_direct_absorption_at_10_per_μm_eV": 1.43, "direct_absorption_at_589_nm_per_μm": 21, "efficiency_of_an_ideal_solar_cell_0.5_μm_thick_by_direct_absorption_percent": 27.3}, "structure": {"cell": {"a": 16.657, "b": 3.599, "c": 8.131, "beta": 105.45}, "sites": [["Li", "2a", 0, 0, 0], ["Li", "2b", 0, 0.0035, 0.5], ["Ta", "4c", 0.1495, 0.4739, 0.819], ["Se", "4c", -0.0001, 0.4974, 0.2486], ["Se", "4c", 0.1741, 0.9999, 0.6165], ["Se", "4c", 0.1719, 0.007, 0.0627]], "relaxed_in": "r²SCAN", "starting_structure": "a calculated one from the Alexandria database"}, "ground_state": {"method": "r²SCAN", "program": "dft", "energy_above_hull_meV_per_atom": 0, "magnetic_order": "none"}, "notes_on_the_results": {"notes": ["Every transition is moved up by 0.34 eV, which makes the least direct gap 1.16 eV, as in HSE06. The band gap in HSE06 is 1.08 eV, and without phonons nothing is absorbed between the two.", "The transition across r²SCAN's least direct gap, at a point near k = (0.67, 0, 0), is weak: its Kane energy 2|p|²/m is 0.02 eV, as a mean over polarisations. The first transition at that point whose mean Kane energy is 1 eV or more lies 0.27 eV higher.", "Some polarisation reaches 1 per μm at 1.23 eV, and at 1.32 eV all of them do, a spread of 0.10 eV. The first polarisation lies at 36° from c and the last along b, 90° apart.", "Up to 8 eV, the mean ε₂, smoothed by 0.1 eV, has peaks of 10 at 1.6 eV, 10 at 3.3 eV and 8.9 at 5.5 eV.", "Light of 589 nm lies above the direct gap, so the index there is the real part of a complex one, which we haven't tested and which can change fast with the wavelength. The mean index rises by 0.2375 from 656 to 486 nm, for an Abbe number of 7.9, which doesn't count, since the crystal absorbs at or near those wavelengths.", "Sunlight (AM1.5G) offers 44.6 mA/cm² above the band gap of 1.08 eV, of which a film 500 nm thick on a mirror, with no reflection at its front, absorbs 37.8 by direct transitions. With only the radiative loss of a perfect absorber with that gap, a film's efficiency would be 27.3%.", "Spin–orbit coupling, which is left out, narrows the least direct gap by 0.13 eV, and may move the onsets by as much.", "The remaining notes are on the crystal's structure and ground state.", "At its size, the gap in r²SCAN is typically 20 to 40% too narrow, by our tests, and can be under half the real one."]}, "run_times": {"this_property": ["HSE06 single point with band energies (10 atoms, 80 k-points, bands at 6 k-points): 45 s on 16 vCPUs (AMD EPYC).", "HSE06 single point (10 atoms, 80 k-points): 29 s on 16 vCPUs (AMD EPYC).", "r²SCAN single point with independent-particle optics (10 atoms, 160 k-points, 80-point k-mesh for the optics, 118 bands, k·p interpolation between the k-points): 4.2 min on 4 vCPUs (Intel Xeon).", "r²SCAN single point with independent-particle optics (10 atoms, 160 k-points, 1 k-point for the optics, 26 empty bands): 82 s on 4 vCPUs (Intel Xeon).", "Together these used 42 vCPU-minutes."]}}